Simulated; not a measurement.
{"formula": "MnNpCl5", "space_group": "C2/c", "property": "Bader charges", "method": {"name": "r²SCAN+U (U = 1.7 eV on Mn and 1 eV on Np), with Bader's analysis of the density", "program": "our DFT code", "known_error": "In our tests on over 100 crystals, our DFT code's and VASP's mean charges of an element differed by 0.01 e in the median, and by about 0.3 e at most, in perchlorates, where our DFT code's match a calculation with all the electrons."}, "notes": ["A Bader charge is not an oxidation state: in a salt it's usually smaller, and in an alloy it also counts how the atoms share the space.", "Our own script averages the atoms' charges, and gives any maximum of the density on a bond between two like atoms of a non-metal or metalloid to those atoms.", "The values leave out spin–orbit coupling.", "The remaining notes are on the crystal's structure and ground state.", "The ground state's moments on neptunium are the spins alone, without the orbital moments that spin–orbit coupling brings. The real moments on neptunium, and their order, may be quite different, or they may vanish.", "In our tests on five chlorides and bromides, the gap in r²SCAN with a U was up to 1.5 eV too narrow.", "With spin–orbit coupling a gap in r²SCAN+U is usually too narrow, so it needn't be nearer the real one than the gap without.", "r²SCAN+U can choose the wrong magnetic order, or give one to a crystal that really has none."], "caution": "The crystal's structure or ground state is in some doubt; see the notes after the results.", "values": {"mean_charges_e": {"Mn": 1.44, "Np": 2.14, "Cl": -0.72}, "mean_basin_volumes_Å3": {"Mn": 14.3, "Np": 21.4, "Cl": 35.8}}, "structure": {"cell": {"a": 10.858, "b": 9.605, "c": 10.312, "beta": 119.55}, "sites": [["Mn", "4e", 0, 0.1527, 0.25], ["Np", "4c", 0.25, 0.25, 0], ["Cl", "4e", 0, 0.6772, 0.25], ["Cl", "8f", 0.1201, 0.3042, 0.1665], ["Cl", "8f", 0.1605, 0.0235, 0.4638]], "relaxed_in": "r²SCAN+U (U = 1.7 eV on Mn and 1 eV on Np)", "starting_structure": "a calculated one from the Alexandria database"}, "ground_state": {"method": "r²SCAN+U", "program": "our DFT code", "energy_above_hull_meV_per_atom": 112, "magnetic_order": "antiferromagnetic", "kind_of_order_is_decided_in_this_method": false}, "notes_on_the_results": {"notes": ["The basins leave out 8% of the cell, where the density is under 0.001 electrons per bohr³.", "The remaining notes are on the crystal's structure and ground state.", "The magnetic order is undecided, since the lowest states are too close to rank with confidence."]}, "run_times": {"this_property": ["Our DFT code, r²SCAN+U single point with Bader charges (28 atoms, 48 k-points, spin-polarised): 2.6 min on 16 vCPUs (Intel Xeon)."]}}